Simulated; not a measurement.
{"formula": "P2S7", "space_group": "P2_1/c", "property": "point defect", "of": {"defect": "P vacancy", "site": ["P", "4e", 0.3432, 0.7059, 0.8197]}, "method": {"name": "HSE06 supercell at one k-point, with the atoms held where r²SCAN+rVV10 left them after a search in PBEsol, and corrected for its size", "program": "VASP 6.6.1, with our DFT code for the band gap and the permittivities, and pydefect 0.10.1 for the correction"}, "notes": ["Charges from +3 to −1 were calculated, in a supercell of 72 atoms whose images lie 12.6 Å apart. There, at one mean-value k-point, away from Γ, VASP relaxed 15 defect structures with PBEsol, and then, with r²SCAN+rVV10, the best at each charge that the defect held. A relaxation stops, often at its first step in the second functional, once it is predicted to gain under 4 meV more in the first or 8 meV in the second, and that gain is counted. One that runs out of steps may have up to 50 meV left. The size correction (after Kumagai and Oba) uses a static permittivity of 4.6 to 6.9 by axis. Of two sites it is on the one that is lowest at a charge of +1, by 0.00 eV in PBEsol. Its other charges were started only there, and on another site its levels may differ.", "Only the nearest neighbours are listed, so longer bonds may be left out.", "The remaining notes are on the crystal's structure and ground state.", "The gap in r²SCAN+rVV10 is typically 20 to 30% too narrow, by our tests."], "caution": "Some of these results are doubtful; see the notes after them.", "values": {"host_band_gap_eV": 2.96, "stable_charges": [1, 0, -1], "transition_levels": [{"charges": "+1/0", "above_valence_band_eV": 1.52, "below_conduction_band_eV": 1.44}, {"charges": "0/-1", "above_valence_band_eV": 1.57, "below_conduction_band_eV": 1.39}]}, "structure": {"cell": {"a": 6.506, "b": 10.755, "c": 12.64, "beta": 93.64}, "sites": [["P", "4e", 0.02, 0.1824, 0.1005], ["P", "4e", 0.3432, 0.7059, 0.8197], ["S", "4e", 0.0325, 0.6461, 0.8224], ["S", "4e", 0.0766, 0.2204, 0.9414], ["S", "4e", 0.1533, 0.6571, 0.1058], ["S", "4e", 0.2336, 0.0708, 0.1548], ["S", "4e", 0.2875, 0.6205, 0.3942], ["S", "4e", 0.404, 0.7404, 0.6605], ["S", "4e", 0.4476, 0.0969, 0.6187]], "relaxed_in": "r²SCAN+rVV10", "starting_structure": "a calculated one from the Materials Project"}, "ground_state": {"method": "r²SCAN+rVV10", "program": "our DFT code", "energy_above_hull_meV_per_atom": 0, "magnetic_order": "none"}, "notes_on_the_results": {"notes": ["From another starting structure this defect rearranged the whole cell, so a lower form exists, its energies are upper limits, and its levels may be wrong.", "VASP then ran HSE06 on three of the defect's structures and on the perfect cell, with the atoms held. Those are the states that were stable in r²SCAN or might become so, and the hybrid hasn't tested any other charge. The valence-band top is the perfect cell's highest level, moved by r²SCAN's step from its k-point to the true top, and the gap of 3.0 eV is HSE06's by our DFT code.", "As the Fermi level rises through the gap, the defect's charge goes from +1 to 0, then −1. (+1/0) lies 1.52 eV above the valence-band top and 1.44 eV below the conduction-band bottom. (0/−1) lies 1.57 eV above the valence-band top and 1.39 eV below the conduction-band bottom.", "Counting from the valence-band top, the study from r²SCAN+rVV10's energies, in the same gap, has (+1/0) at 1.26 eV; (0/−1) at 1.53 eV.", "At a charge of +1, one S atom nearby moves 1.9 Å, into the empty site, and then has 2 S at 2.06 Å, while one other S atom moves 1.0 Å away from the site, and 5 atoms have between them formed 3 S–S bonds of 2.07 Å. At a charge of 0, with one unpaired electron and 80% of the atoms' spin on two S, one S atom nearby moves 1.7 Å, into the empty site, and then has 2 S at 2.03 to 2.13 Å. At a charge of −1, one S atom nearby moves 1.6 Å, into the empty site, and then has 2 S at 1.99 to 2.14 Å.", "The charge 0 is stable by only 0.03 eV, which is within this method's error, so it may not be stable at all. HSE06 often makes so wide a gap too narrow, by a few tenths of an eV or, in the widest, by over 2 eV, so levels may lie further from one edge or both than is given, and one just inside the true gap may be missed.", "The remark that a lower form exists rests on a run at a charge of −5, beyond the charges that were calculated here. So a further charge may be stable, but that doesn't show a lower form at any of these."], "on_the_method": {"known_error": "This sort of defect wasn't checked systematically, but donors' levels deeper than 0.1 eV were 0.3 eV from measured ones on average, and anion vacancies' 0.5 eV."}}, "run_times": {"this_property": ["Our DFT code, r²SCAN single point (36 atoms, 12 k-points): 14 s on 4 vCPUs (AMD EPYC).", "Our DFT code, r²SCAN single point (36 atoms, 54 k-points): 11 s on 16 vCPUs (AMD EPYC).", "Our DFT code, r²SCAN single point with band energies, 3 runs (36 atoms, 12 k-points): from 10 s (bands at 9 k-points) to 25 s (bands at 61 k-points) on 16 vCPUs (AMD EPYC), summing to 51 s.", "Our DFT code, HSE06 single point with band energies (36 atoms, 8 k-points, bands at 2 k-points): 2.9 min on 32 vCPUs (AMD EPYC).", "Our DFT code, r²SCAN single point with band energies (36 atoms, 24 k-points, bands at 4 k-points): 12 s on 16 vCPUs (AMD EPYC).", "Our DFT code, r²SCAN DFPT Γ-point phonons, permittivity and Born charges with their ground state (36 atoms, 24 k-points, further k-points of its own for the field's response): 3.0 min on 16 vCPUs (AMD EPYC).", "pydefect, finite-size charge corrections, 16 runs: 2 to 4 s each on 4 vCPUs (AMD EPYC), summing to 45 s.", "Its runs, timed or not, include those on the perfect crystal, and the semilocal search for the defect's structures."]}}